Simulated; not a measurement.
{"formula": "BaHg2", "space_group": "P6/mmm", "property": "Bader charges", "method": {"name": "r²SCAN, with Bader's analysis of the density", "program": "our DFT code", "known_error": "In our tests on over 100 crystals, our DFT code's and VASP's mean charges of an element differed by 0.01 e in the median, and by about 0.3 e at most, in perchlorates, where our DFT code's match a calculation with all the electrons."}, "notes": ["A Bader charge is not an oxidation state: in a salt it's usually smaller, and in an alloy it also counts how the atoms share the space.", "Our own script averages the atoms' charges, and gives any maximum of the density on a bond between two like atoms of a non-metal or metalloid to those atoms.", "Electrons between the atoms, as in an electride, count as an atom's unless the density has a maximum there.", "The values leave out spin–orbit coupling."], "structure": {"cell": {"a": 5.158, "c": 4.198}, "sites": [["Ba", "1a", 0, 0, 0], ["Hg", "2d", "1/3", "2/3", 0.5]], "relaxed_in": "r²SCAN", "starting_structure": "a calculated one from the Open Quantum Materials Database"}, "values": {"mean_charges_e": {"Ba": 1.29, "Hg": -0.64}, "mean_basin_volumes_Å3": {"Ba": 29.0, "Hg": 33.9}}, "ground_state": {"method": "r²SCAN", "program": "our DFT code", "energy_above_hull_meV_per_atom": 0, "magnetic_order": "none"}, "notes_on_the_results": {"notes": ["The remaining notes are on the crystal's structure and ground state.", "The crystal's relaxation began in space group Imma with 6 atoms in the primitive cell, and ended within 0.03 Å of the higher symmetry of space group P6/mmm."]}, "run_times": {"this_property": ["Our DFT code, r²SCAN single point with Bader charges (3 atoms, 2,704 k-points): 17 s on 4 vCPUs (AMD EPYC)."]}}